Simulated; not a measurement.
{"formula": "Bi3AuO6", "space_group": "P2/m", "property": "Bader charges", "method": {"name": "r²SCAN, with Bader's analysis of the density", "program": "our DFT code", "known_error": "In our tests on over 100 crystals, our DFT code's and VASP's mean charges of an element differed by 0.01 e in the median, and by about 0.3 e at most, in perchlorates, where our DFT code's match a calculation with all the electrons."}, "notes": ["Sites are numbered by element in the order of the structure's list, and are given only where an element's atoms differ by 0.05 e or more.", "A Bader charge is not an oxidation state: in a salt it's usually smaller, and in an alloy it also counts how the atoms share the space.", "Our own script averages the atoms' charges, and gives any maximum of the density on a bond between two like atoms of a non-metal or metalloid to those atoms.", "The values leave out spin–orbit coupling.", "The remaining notes are on the crystal's structure and ground state.", "In our tests on compounds of Rh, Ir, Pd, Pt or Au with oxygen or a halogen, the gap in r²SCAN was typically 30 to 50% narrower than HSE06's, which may itself be too wide."], "values": {"mean_charges_e": {"Bi": 1.95, "Au": 1.1, "O": -1.16}, "charges_of_unlike_sites_e": {"Bi1": 2.01, "Bi2": 1.92, "O1": -1.24, "O2": -1.11}, "mean_basin_volumes_Å3": {"Bi": 18.4, "Au": 19.9, "O": 13.3}}, "structure": {"cell": {"a": 3.981, "b": 5.66, "c": 6.98, "beta": 100.2}, "sites": [["Bi", "1a", 0, 0, 0], ["Bi", "2n", 0.3904, 0.5, 0.7389], ["Au", "1c", 0, 0, 0.5], ["O", "2j", 0.5, 0.2674, 0], ["O", "4o", 0.0679, 0.2424, 0.3016]], "relaxed_in": "r²SCAN", "starting_structure": "a calculated one, made by putting other elements into a structure from the Materials Project or the Crystallography Open Database and relaxing it with the learned potential PET-OMat"}, "ground_state": {"method": "r²SCAN", "program": "our DFT code", "energy_above_hull_meV_per_atom": 24, "magnetic_order": "none"}, "notes_on_the_results": {"notes": ["The remaining notes are on the crystal's structure and ground state.", "The crystal's relaxation began in space group P-1 with 10 atoms in the primitive cell, and ended within 0.03 Å of the higher symmetry of space group P2/m."]}, "run_times": {"this_property": ["Our DFT code, r²SCAN single point with Bader charges (10 atoms, 288 k-points): 10 s on 16 vCPUs (AMD EPYC)."]}}